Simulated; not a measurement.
{"formula": "Ca2SnN2", "space_group": "Cmce", "property": "orbital make-up of the electronic states", "method": {"name": "r²SCAN, with Löwdin's projections of the states", "program": "our DFT code", "known_error": "In our tests on 61 crystals, our DFT code and VASP agreed within 0.05 eV on a centre and 1 point on a share nine times in ten, but another choice of orbitals often changes a share by 10 to 60% of itself, and typically moves a centre by 0.1 eV, or by 0.3 for an early metal's d and 0.7 for a metal's p."}, "notes": ["Our DFT code projects the states on free atoms' orbitals, made orthogonal by Löwdin's method, and our own script averages over energy, so counts and shares are approximate.", "A shell's centre is the mean energy of the middle 80% of its filled states, over all its element's atoms, and its marks are the means around their 10% and 90% points. Its count includes its share of the bonds, so a formally empty shell has one too.", "What a shell has below the lowest energy that is counted, as in the 2s bands of N, O and F, is left out, so its count can be short.", "Energies are from the Fermi level, and states are counted down to −12 eV, or −17 for Sn 5s. A shell may have gaps between its marks, so its centre is a mean and needn't be a level. Weight in a distant band can pull a mark far out, and the centre too.", "Densities of states are of both spins, and are converged to about 5%, except beside narrow peaks and in dips. Those at the Fermi level are averaged over about 0.1 eV, so beside a steep edge they take in its tail.", "The rest of the states lies in shells that aren't named, such as most elements' outer s, or in no orbital, as between the atoms. Most metals' empty p shells aren't projected on, so their neighbours' counts and shares take in part of that weight.", "The empty d shell of Ca is projected on for the shares, and not for the counts.", "The d shell of Ca is wide enough to take in part of the neighbours' states, so its weight at the Fermi level can be too high.", "These states are calculated without spin–orbit coupling, which would split Sn 5p."], "caution": "The crystal's structure or ground state is in some doubt; see the notes after the results.", "values": {"filled_shells": {"Sn 5s": {"electrons_per_atom": 1.3, "centre_eV": -8.06, "lower_mark_eV": -14.1, "upper_mark_eV": -3.7}, "Sn 5p": {"electrons_per_atom": 2.1, "centre_eV": -3.48, "lower_mark_eV": -6.8, "upper_mark_eV": -1.4}, "N 2p": {"electrons_per_atom": 4.6, "centre_eV": -2.22, "lower_mark_eV": -4.1, "upper_mark_eV": -1.3}}, "states_at_the_fermi_level_per_eV_per_atom": 0.043, "mean_states_per_eV_per_atom_in_ranges_from_the_fermi_level": {"−1.5 to 0 eV": 0.34, "−0.3 to 0 eV": 0.062, "0 to 0.3 eV": 0.054, "0 to 1.5 eV": 0.061}, "shares_at_the_fermi_level_percent": {"N 2p": 47, "Sn 5p": 29, "Ca 3d": 12, "Sn 5s": 7, "the rest": 6}, "states_at_the_fermi_level_per_eV_per_atom_of_its_element": {"Ca 3d": 0.013, "Sn 5s": 0.014, "Sn 5p": 0.062, "N 2p": 0.05}}, "structure": {"cell": {"a": 5.084, "b": 11.193, "c": 12.035}, "sites": [["Ca", "8f", 0, 0.0393, 0.1379], ["Ca", "8f", 0, 0.1381, 0.5462], ["Sn", "8f", 0, 0.243, 0.3146], ["N", "8f", 0, 0.062, 0.3589], ["N", "8f", 0, 0.1518, 0.9548]], "relaxed_in": "r²SCAN", "starting_structure": "a calculated one from the Materials Project"}, "ground_state": {"method": "r²SCAN", "program": "our DFT code", "energy_above_hull_meV_per_atom": 0, "magnetic_order": "none"}, "notes_on_the_results": {"notes": ["Within 1.5 eV of the Fermi level the density of states, per eV and atom and averaged over about 0.1 eV, is highest (1.34) at the lower end of that range. Within 1.5 eV of the Fermi level it is lowest (0.019) at −0.05 eV.", "The remaining notes are on the crystal's structure and ground state.", "The ground state's bands, in r²SCAN, touch or overlap only slightly, and that functional can close a real gap."]}, "run_times": {"this_property": ["Our DFT code, r²SCAN single point with density of states, 2 runs (20 atoms, 147 k-points, 1,176-point k-mesh for the density of states): 49 to 61 s each on 16 vCPUs (AMD EPYC).", "Of these, the runs added for the analysis of the shells (methods run: r²SCAN) used 13 vCPU-minutes.", "Of these, the runs added for the analysis of the Fermi level (methods run: r²SCAN) used 16 vCPU-minutes.", "A calculation may also rest on runs that weren't added for it."]}}